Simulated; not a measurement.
{"formula": "LaNiSn2", "space_group": "Cmcm", "property": "optical response and colour of a metal", "method": {"name": "r²SCAN", "program": "dft", "known_error": "In our tests on 21 metals, its reflectance near 633 nm missed the measured one by 4 percentage points in the median, but by 19 to 28 in copper, TiN and AuAl₂, and in an earlier test by 38 in VN."}, "notes": ["The spectrum is that of independent particles, without local fields or spin–orbit coupling. The free electrons' damping isn't calculated, but taken as 0.1 eV. The transitions between bands are smeared by 0.1 eV, and their lifetimes, which would smooth peaks and dips, are left out.", "A reflectance is a flat surface's at normal incidence, and the colour is that of its mirror reflection in daylight. They and ε are means over polarisations. The film is free-standing and has that mean ε, and the sunlight is AM1.5G. The sphere is far smaller than the wavelength, and a value for a range is a mean over photon energy.", "r²SCAN misplaces the f levels of La, so the transitions from or to them are unreliable.", "The lowest plasmon is taken as the first energy at which ε₁ rises through zero with an ε₂ under 2, or under 5 if that zero is sharp. The strongest peak of energy loss can lie far higher. Over 8 eV ε₁ often grazes zero, so the plasmon can be many eV wide, and another zero could have counted. Its energy hasn't been tested against measurement."], "structure": {"cell": {"a": 4.53, "b": 18.29, "c": 4.549}, "sites": [["La", "4c", 0, 0.1097, 0.25], ["Ni", "4c", 0, 0.3172, 0.25], ["Sn", "4c", 0, 0.453, 0.25], ["Sn", "4c", 0, 0.7496, 0.25]], "relaxed_in": "r²SCAN", "starting_structure": "a calculated one from the Materials Project"}, "values": {"unscreened_plasma_energy_of_free_electrons_eV": 4.0, "least_unscreened_plasma_energy_over_polarisations_eV": 3.39, "polarisation_of_plasmon_and_onset": "along c", "lowest_plasmon_eV": 13.69, "interband_onset_eV": null, "reflectance_percent": {"450 nm": 45, "550 nm": 46, "633 nm": 49, "650 nm": 49}, "permittivity_at_633_nm": {"ε1": 1.9, "ε2": 17}, "interband_ε2": {"0.5 eV": 34, "0.75 eV": 20, "1 eV": 19, "1.25 eV": 22, "1.5 eV": 21, "2 eV": 17, "3 eV": 14, "5 eV": 8.8}, "colour_CIELAB": {"L*": 74, "a*": 2, "b*": 2, "C*": 3}, "sunlight_absorbed_by_an_opaque_piece_percent": 48, "daylight_through_a_10_nm_film_percent": 29, "width_of_hyperbolic_range_eV": 0.0, "absorption_of_a_small_sphere_in_water_um2_per_um3": {"400 to 700 nm": 15, "700 to 1350 nm": 6.5}, "mean_interband_ε2_from_800_to_2500_nm": 22}, "ground_state": {"method": "r²SCAN", "program": "dft", "energy_above_hull_meV_per_atom": 0, "magnetic_order": "none"}, "notes_on_the_results": {"notes": ["The free electrons' plasma energy is 4.00 eV (4.2 along a, 3.4 along b and 4.3 along c). The plasmon is given for light polarised along c, where the crystal conducts best. That polarisation's ε₁ first rises through zero at 0.93 eV, but with an ε₂ of 22 that is too damped to count as a plasmon. The lowest zero that is sharp, or has little loss, is the plasmon at 13.69 eV.", "For light polarised along c, the ε₂ of the transitions between bands is already over 1 at 0.3 eV, the lowest energy that is looked at, so no onset is given. A clear window, in which it stays under 1 just above the plasmon, is looked for only where the plasmon lies under 5 eV.", "At 633 nm, by axis, ε is 3.3 + 13i along a, 1.7 + 19i along b and 0.60 + 20i along c. Depending on the polarisation, it reflects 43% along a, 52% along b and 53% along c, a contrast of 10 points.", "The absorption of a small sphere of it in water has no strong, clear peak between 0.5 and 5 eV, but rises to 60 μm² per μm³ by 5 eV. The sphere's plasmon needs ε₁ near −3.5 and a small ε₂.", "From 3.11 eV to 4.21 eV, ε₁ is negative for one polarisation and positive for another, and that is the widest of several such stretches. But to count as hyperbolic it has to be larger in size than ε₂ in both, and no such range is 0.05 eV wide. Within that stretch it comes nearest at 3.48 eV, where ε is 3.2 + 13i along a, −1.7 + 12i along b and 2.7 + 17i along c."]}, "run_times": {"this_property": ["r²SCAN single point with independent-particle optics (8 atoms, 320 k-points, 87 empty bands): 27 min on 4 vCPUs (AMD EPYC)."]}}